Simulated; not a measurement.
{"formula": "MnZnAl2", "space_group": "I4/mmm", "property": "magnetocrystalline anisotropy and orbital moments", "method": {"name": "r²SCAN with spin–orbit coupling, in the projected form, by second variation, summed by tetrahedra", "program": "dft", "known_error": "On 20 ferromagnetic metals in our tests, given their measured structures and orders, it had the measured easy direction for 16 and the anisotropy constant within a factor of two for 10, but another order can reverse its sign. r²SCAN has no unique form for spins that can tilt. On 60 random magnets with small cells, in the DFT code but with smearing, older PAW data and coarser k-meshes, the spin–orbit part in its multicollinear form, which we trust less, differed from the projected form's by a median of 21%, and had the other sign for 6. In the projected form, second variation came within 10% of self-consistent runs for 56 of the 58 of those that had both."}, "notes": ["The anisotropy is for 0 K, and includes the dipolar energy. We haven't tested the orbital moments against measurements.", "The remaining notes are on the crystal's structure and ground state.", "r²SCAN can give a metal moments that are too large, or that the real one lacks, and can choose the wrong order."], "structure": {"cell": {"a": 3.814, "c": 7.769}, "sites": [["Mn", "2a", 0, 0, 0], ["Zn", "2b", 0, 0, 0.5], ["Al", "4d", 0, 0.5, 0.25]], "relaxed_in": "r²SCAN", "starting_structure": "a calculated one from the Alexandria database"}, "values": {"anisotropy_constant_MJ_per_m3": -0.41, "anisotropy_energy_meV_per_magnetic_atom": -0.14, "easy_plane_at_right_angles_to": "c", "direction_is_clear_of_the_k_point_error": true, "orbital_moments_μB": {"spins along c": {"Mn": 0.015}, "spins along a": {"Mn": 0.015}}}, "ground_state": {"method": "r²SCAN", "program": "dft", "energy_above_hull_meV_per_atom": 0, "magnetic_order": "antiferromagnetic"}, "notes_on_the_results": {"notes": ["In the calculated order, spins are parallel out to 3.81 Å, and opposed in all of the Mn–Mn pairs at 4.73 Å and in none at 5.39 Å. The real crystal's pattern can be another.", "Spin–orbit coupling is added to the collinear state by second variation. In r²SCAN the spin moments within atomic spheres are Mn ±3.05, Zn ±0.08 μB.", "The spins lie in the plane at right angles to c. Along c they cost 0.144 meV per magnetic atom more, so K = −0.41 MJ/m³, to within about 0.01 from the k-points and how they are summed.", "In meV per magnetic atom, the energy along a less that along c is made of −0.094 from spin–orbit coupling in second variation with smearing, −0.002 from removing the smearing and −0.048 from the dipolar fields between the atoms (without a sample's shape). Half the change in each element's spin–orbit energy is Mn −0.067, Zn −0.026, Al −0.001. That splits what two elements cause together equally between them, and would add up to the first part if second order were exact.", "Orbital moments are means over a site's atoms, projected on orthogonalised (Löwdin) atomic orbitals, in second variation, and positive where parallel to the atom's spin.", "The dipolar part is summed over the spin density of the run without spin–orbit coupling. It leaves out each atom's field on itself, taking an atom to be all the points that lie nearest to it. With touching spheres as the atoms, it would be −0.049 meV per magnetic atom, in place of −0.048.", "In its projected form, r²SCAN sees the spin density only along the direction that is being tested, so a tilt of the spins away from that direction has no exchange field.", "The finest k-mesh has 3,456 points. The directions' energies are summed on it by tetrahedra, which have no smearing but converge more slowly with the k-mesh. The density, the spin and orbital moments and the elements' shares have a Gaussian smearing of 0.1 eV. The PAW data and the cutoff, of 528 eV, are the defaults of the DFT code."]}, "run_times": {"this_property": ["r²SCAN single point (8 atoms, 432 k-points, spin-polarised): 18 s on 4 vCPUs (Intel Xeon).", "NumPy and SciPy, dipolar sum over the spin density: 5 s on 4 vCPUs (Intel Xeon).", "r²SCAN single point with force-theorem magnetic anisotropy, continued from the converged state (8 atoms, 432 k-points, 3,456-point k-mesh for the non-self-consistent bands, spin-polarised): 3.3 min on 4 vCPUs (Intel Xeon).", "Together these used 15 vCPU-minutes."]}}